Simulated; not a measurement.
{"material": "amorphous SiO₂/largely crystalline HfO₂ with an oxide layer of 75% Ti and 25% Sr", "family": "dipole layers between amorphous silica and largely crystalline hafnia", "design": {"dopant": "Ti", "codopant": "Sr", "share": 25}, "added_cations_1e14_per_cm2": {"Sr": 1.81, "Ti": 5.44}, "method": "Learned potentials made this structure. NEP89 quenched the two films, and PET-MAD relaxed them, and then, with every mass set to 25 u, melted the middle of the stack at 5000 K, held it at 3200 K for 4.5 ps, cooled it to 1400 K in 9 ps and then to 100 K, and relaxed it. r²SCAN at 500 eV (PAW, Γ point, dipole correction) then relaxed it for up to 12 steps, towards 0.12 eV/Å. Atoms tagged 0 stayed where the potentials put them, and those tagged 2 moved as one body. The undoped stacks' and crystalline oxides' values were calculated beforehand in the DFT code, with the same PAW files. A threshold shift is the vacuum step of a blank, which is the same stack with a layer of HfO₂, less this stack's.", "check_against_measurements": "This method missed its check: for six elements, differences between mean shifts were 0.32 V off, where 0.25 was allowed and predicting no change gives 0.44. That supports a large change's direction, and not its size. The other quantities are unchecked. Measured with Sr alone, in other stacks: the most negative of five caps of unknown dose (Kirsch et al., Applied Physics Letters, 2008), whose shifts were 0.25 to 0.6 V in size (Sivasubramani et al., VLSI Symposium 2007). Measured with Ti alone, in other stacks: about +0.25 V for 1 nm of its oxide (Maeng et al., Applied Physics Letters 96, 082905, 2010).", "limits": "There is no silicon channel, gate metal or fixed charge, and the layer was put at the interface by hand. The potentials have no explicit long-range electrostatics. PET-MAD's energies favour large dipoles more than r²SCAN's do, so it probably exaggerates differences between layers. The slab's free faces can set its gap. The melt's height is fixed by an assumed volume for each oxide, which the added thickness mostly repeats.", "note": "This is one small glass. Its step scatters from glass to glass by 0.6 to 1.2 V, depending on the layer, so only the mean of many is a prediction. A state's shares are as the DFT code divides it among the atoms, and another division would give other shares.", "zero_of_the_shifts": "The blank only adds HfO₂ to HfO₂, which should shift nothing, yet its vacuum step lies 0.26 ± 0.05 V from that of the stack with no layer, for an unknown cause. So the zero of these shifts is unsure by about that much, and those from the blank were mostly more negative than the measured ones.", "threshold_shift_of_all_cells_V": {"mean": -0.443, "standard_error": 0.079, "cells": 128, "mean_from_the_stack_with_no_layer": -0.178}, "r2SCAN": {"vacuum_step_hafnia_less_silica_eV": -2.156, "slab_gap_eV": 1.861, "highest_filled_state_shares": {"O": 0.94, "Si": 0.05, "Hf": 0.0, "Ti": 0.0, "Sr": 0.01}, "lowest_empty_state_shares": {"O": 0.21, "Si": 0.0, "Hf": 0.03, "Ti": 0.76, "Sr": 0.0}, "threshold_shift_V": 1.188, "largest_force_left_eV_per_angstrom": 0.1, "dopants": {"Sr": {"effective_coordination_number": 5.43, "oxygen_bond_angstrom": 2.518, "share_of_its_oxygens_on_Si": 0.73, "share_of_its_oxygens_on_Hf": 0.18}, "Ti": {"effective_coordination_number": 4.41, "oxygen_bond_angstrom": 1.87, "share_of_its_oxygens_on_Si": 0.2, "share_of_its_oxygens_on_Hf": 0.6}}, "Si_O_Si_bridges": 44, "oxygens_on_one_Si": 8, "O_O_bonds": 0}, "structure_from_the_learned_potentials": {"cell_angstrom": [10.5, 10.5, 29.0], "elements": "O O O Si O O Si O O Si Si Si O O Si Si O Si O Si O Si Si Si O O Si O Si O O O Si Si O O Si O O Si O O Si O O O O O O O O O O Si O Si Si O O Si O O O O O O O O Si O O O O Hf Hf O O O O O O O O Hf Hf O O Hf O O O Hf O O O O Hf Hf O O O O Hf O Hf O O O Hf O Hf Hf O O O O O Hf Hf Hf O O O Hf Hf O O Hf O Hf O O O Hf O Hf O O O O Hf O Hf O Ti O O O Ti O O Sr O Ti O O O O Ti O Ti O O Sr Ti O", "tags": "0110111100111100010000100000110111010111101111010000110011100111100010102121122122212112121111111122221112222122121112211221221112222211211222111111111111111111111111", "positions_angstrom": [[9.99, 1.163, 5.325], [6.835, 0.727, 11.052], [3.169, 8.732, 13.05], [6.334, 0.602, 7.115], [0.079, 8.664, 9.203], [0.72, 6.15, 12.812], [9.06, 3.203, 11.082], [0.955, 9.552, 11.523], [8.33, 4.993, 7.818], [7.31, 4.896, 9.082], [10.401, 1.579, 9.165], [4.091, 8.116, 9.779], [9.086, 0.744, 9.628], [10.349, 2.88, 10.11], [10.016, 8.405, 7.706], [2.273, 7.023, 6.935], [2.165, 5.665, 6.037], [8.124, 7.37, 10.699], [5.89, 4.426, 8.402], [10.462, 2.546, 6.114], [2.137, 4.033, 8.107], [7.879, 7.685, 5.892], [6.862, 6.814, 13.501], [8.198, 4.75, 6.201], [9.816, 9.944, 7.205], [5.176, 10.099, 6.563], [4.969, 8.501, 6.785], [7.59, 0.715, 6.097], [5.746, 3.891, 13.55], [7.227, 6.344, 9.814], [8.616, 7.689, 7.33], [4.833, 4.307, 12.273], [0.077, 5.756, 11.352], [1.248, 9.559, 9.905], [2.608, 6.528, 8.46], [7.805, 3.748, 10.144], [9.007, 10.452, 5.88], [9.636, 4.553, 11.835], [3.534, 4.096, 10.1], [7.703, 10.478, 9.913], [2.423, 3.44, 12.42], [3.49, 7.952, 6.341], [4.735, 8.969, 12.561], [4.922, 8.969, 10.955], [7.951, 8.91, 10.273], [6.285, 2.397, 13.188], [8.546, 9.016, 5.128], [9.662, 6.872, 10.656], [6.987, 0.029, 8.48], [0.841, 7.789, 6.985], [8.214, 6.169, 5.358], [1.482, 3.083, 5.754], [5.441, 7.624, 13.283], [5.765, 1.232, 12.149], [6.249, 7.796, 6.047], [5.566, 3.624, 7.003], [2.512, 5.109, 9.324], [7.755, 7.229, 12.257], [1.166, 0.6, 9.407], [2.477, 4.132, 6.522], [10.492, 2.224, 7.697], [8.982, 2.148, 12.241], [2.723, 9.019, 9.563], [4.455, 1.868, 11.396], [7.755, 3.589, 18.01], [5.664, 2.043, 7.315], [4.088, 3.887, 6.374], [4.992, 8.235, 8.374], [3.713, 3.322, 11.505], [6.736, 4.058, 5.954], [1.312, 5.421, 10.392], [9.41, 3.754, 5.771], [3.592, 0.421, 21.858], [8.95, 0.223, 19.772], [2.18, 5.678, 22.343], [2.567, 3.808, 18.315], [5.171, 0.41, 18.496], [8.801, 2.179, 23.822], [8.803, 9.175, 23.824], [4.477, 8.168, 15.996], [1.065, 0.428, 22.057], [6.316, 3.93, 22.058], [0.743, 9.179, 23.869], [6.684, 7.343, 19.505], [10.097, 0.428, 23.45], [7.557, 2.226, 20.241], [10.008, 4.863, 15.168], [2.181, 9.178, 22.343], [2.23, 2.113, 20.231], [8.802, 5.68, 23.825], [10.025, 1.995, 19.727], [8.818, 3.869, 19.722], [10.288, 9.561, 18.915], [2.706, 9.26, 20.217], [7.747, 5.643, 20.098], [2.301, 2.65, 15.939], [3.361, 7.381, 19.696], [3.726, 3.971, 16.52], [8.844, 7.422, 21.865], [3.551, 9.176, 23.816], [8.845, 0.423, 21.866], [0.742, 2.179, 23.87], [3.51, 0.599, 19.734], [5.013, 5.971, 19.774], [1.096, 2.453, 18.482], [6.317, 0.43, 22.057], [3.591, 3.925, 21.86], [1.063, 3.928, 22.055], [4.844, 7.428, 23.444], [9.687, 9.734, 16.319], [7.432, 9.179, 22.35], [2.179, 2.179, 22.342], [7.528, 9.132, 20.191], [5.99, 2.178, 23.871], [2.468, 5.645, 20.257], [1.991, 7.604, 18.129], [7.849, 0.759, 18.106], [4.844, 0.427, 23.443], [10.097, 3.927, 23.449], [2.515, 0.652, 15.946], [1.848, 9.167, 16.228], [1.066, 7.427, 22.056], [6.318, 7.43, 22.059], [3.912, 4.202, 19.772], [4.844, 3.928, 23.444], [5.991, 5.678, 23.872], [4.874, 3.909, 14.909], [5.502, 9.505, 16.999], [8.164, 2.245, 15.554], [7.431, 2.179, 22.349], [3.549, 2.176, 23.813], [3.551, 5.679, 23.814], [0.744, 5.677, 23.869], [10.096, 7.427, 23.449], [1.531, 0.463, 14.12], [9.231, 3.652, 16.57], [3.593, 7.424, 21.858], [4.401, 0.351, 15.993], [7.321, 7.795, 17.641], [8.842, 3.926, 21.866], [7.432, 5.679, 22.351], [5.991, 9.18, 23.871], [6.246, 2.146, 18.682], [3.698, 5.868, 17.081], [8.578, 0.728, 16.407], [4.98, 8.312, 18.772], [10.26, 4.17, 18.316], [2.269, 0.78, 18.031], [2.957, 7.364, 16.438], [0.165, 8.303, 14.073], [6.738, 5.197, 13.665], [3.195, 6.091, 12.655], [7.701, 7.303, 14.818], [8.371, 8.235, 16.201], [10.027, 7.326, 16.61], [5.323, 10.407, 13.034], [3.85, 6.717, 10.51], [2.039, 6.446, 15.077], [0.309, 6.514, 14.598], [5.079, 3.569, 17.908], [0.524, 8.7, 17.446], [10.24, 1.909, 16.9], [4.814, 2.321, 20.092], [0.456, 2.755, 13.459], [1.404, 9.376, 13.25], [7.234, 9.854, 15.958]]}, "structure_after_r2SCAN": {"cell_angstrom": [10.5, 10.5, 29.0], "elements": "O O O Si O O Si O O Si Si Si O O Si Si O Si O Si O Si Si Si O O Si O Si O O O Si Si O O Si O O Si O O Si O O O O O O O O O O Si O Si Si O O Si O O O O O O O O Si O O O O Hf Hf O O O O O O O O Hf Hf O O Hf O O O Hf O O O O Hf Hf O O O O Hf O Hf O O O Hf O Hf Hf O O O O O Hf Hf Hf O O O Hf Hf O O Hf O Hf O O O Hf O Hf O O O O Hf O Hf O Ti O O O Ti O O Sr O Ti O O O O Ti O Ti O O Sr Ti O", "tags": "0110111100111100010000100000110111010111101111010000110011100111100010102121122122212112121111111122221112222122121112211221221112222211211222111111111111111111111111", "positions_angstrom": [[9.99, 1.163, 5.325], [6.899, 0.81, 11.05], [3.258, 8.859, 13.063], [6.334, 0.602, 7.115], [0.108, 8.712, 9.196], [0.754, 6.424, 12.674], [9.111, 3.282, 11.111], [1.055, 9.616, 11.485], [8.33, 4.993, 7.818], [7.31, 4.896, 9.082], [10.414, 1.612, 9.172], [4.125, 8.201, 9.781], [9.112, 0.764, 9.634], [10.382, 2.905, 10.135], [10.016, 8.405, 7.706], [2.273, 7.023, 6.935], [2.165, 5.665, 6.037], [8.12, 7.38, 10.613], [5.89, 4.426, 8.402], [10.462, 2.546, 6.114], [2.137, 4.033, 8.107], [7.879, 7.685, 5.892], [6.967, 6.928, 13.466], [8.198, 4.75, 6.201], [9.816, 9.944, 7.205], [5.176, 10.099, 6.563], [4.969, 8.501, 6.785], [7.59, 0.715, 6.097], [5.823, 4.045, 13.462], [7.171, 6.365, 9.778], [8.616, 7.689, 7.33], [5.034, 4.449, 12.102], [0.105, 5.852, 11.275], [1.292, 9.611, 9.854], [2.608, 6.528, 8.46], [7.849, 3.807, 10.182], [9.007, 10.452, 5.88], [9.734, 4.633, 11.848], [3.595, 4.165, 10.043], [7.719, 10.51, 9.902], [2.614, 3.64, 12.444], [3.49, 7.952, 6.341], [4.813, 9.073, 12.538], [4.957, 9.095, 10.93], [7.955, 8.938, 10.258], [6.317, 2.515, 13.192], [8.546, 9.016, 5.128], [9.636, 6.83, 10.457], [6.987, 0.029, 8.48], [0.841, 7.789, 6.985], [8.214, 6.169, 5.358], [1.482, 3.083, 5.754], [5.542, 7.728, 13.236], [5.833, 1.332, 12.144], [6.249, 7.796, 6.047], [5.566, 3.624, 7.003], [2.509, 5.108, 9.287], [7.865, 7.229, 12.193], [1.2, 0.659, 9.392], [2.477, 4.132, 6.522], [10.492, 2.224, 7.697], [9.03, 2.268, 12.305], [2.762, 9.083, 9.495], [4.524, 1.966, 11.387], [7.794, 4.031, 17.886], [5.664, 2.043, 7.315], [4.088, 3.887, 6.374], [4.992, 8.235, 8.374], [3.851, 3.454, 11.459], [6.736, 4.058, 5.954], [1.339, 5.414, 10.372], [9.41, 3.754, 5.771], [3.729, 0.857, 21.678], [9.05, 0.654, 19.588], [2.316, 6.114, 22.162], [2.614, 4.262, 18.149], [5.249, 0.828, 18.327], [8.937, 2.616, 23.642], [8.939, 9.611, 23.643], [4.551, 8.57, 15.873], [1.201, 0.865, 21.877], [6.452, 4.366, 21.878], [0.879, 9.615, 23.689], [6.815, 7.756, 19.365], [10.233, 0.864, 23.269], [7.68, 2.64, 20.063], [10.029, 5.195, 15.012], [2.317, 9.614, 22.163], [2.342, 2.557, 20.026], [8.938, 6.116, 23.644], [10.142, 2.403, 19.492], [8.932, 4.286, 19.538], [10.383, 9.971, 18.764], [2.831, 9.684, 20.044], [7.876, 6.068, 19.94], [2.291, 2.991, 15.895], [3.488, 7.808, 19.512], [3.731, 4.388, 16.362], [8.98, 7.859, 21.685], [3.687, 9.612, 23.636], [8.981, 0.86, 21.686], [0.879, 2.615, 23.69], [3.596, 1.026, 19.549], [5.132, 6.366, 19.604], [1.195, 2.852, 18.217], [6.453, 0.867, 21.877], [3.728, 4.361, 21.679], [1.2, 4.364, 21.874], [4.98, 7.864, 23.264], [9.768, 10.098, 16.17], [7.569, 9.615, 22.17], [2.315, 2.615, 22.162], [7.649, 9.567, 20.025], [6.127, 2.614, 23.691], [2.586, 6.082, 20.082], [2.121, 8.028, 17.961], [7.915, 1.138, 17.929], [4.98, 0.863, 23.263], [10.233, 4.364, 23.268], [2.616, 0.991, 15.775], [1.932, 9.526, 16.035], [1.202, 7.864, 21.876], [6.454, 7.866, 21.879], [4.002, 4.624, 19.586], [4.98, 4.364, 23.263], [6.127, 6.114, 23.691], [4.794, 4.184, 14.707], [5.6, 9.897, 16.847], [8.046, 2.63, 15.484], [7.567, 2.615, 22.169], [3.686, 2.612, 23.633], [3.688, 6.116, 23.634], [0.88, 6.113, 23.689], [10.233, 7.863, 23.268], [1.695, 0.742, 13.935], [9.216, 4.023, 16.397], [3.73, 7.86, 21.678], [4.5, 0.744, 15.849], [7.468, 8.18, 17.509], [8.978, 4.363, 21.686], [7.568, 6.115, 22.171], [6.127, 9.616, 23.69], [6.331, 2.559, 18.507], [3.841, 6.282, 16.954], [8.602, 1.095, 16.213], [5.123, 8.727, 18.628], [10.323, 4.555, 18.084], [2.34, 1.133, 17.861], [3.032, 7.73, 16.274], [0.213, 8.579, 14.025], [6.844, 5.316, 13.698], [3.272, 6.169, 12.648], [7.808, 7.517, 14.74], [8.479, 8.582, 16.043], [10.118, 7.687, 16.541], [5.407, 10.505, 13.028], [3.871, 6.842, 10.554], [2.102, 6.68, 14.985], [0.369, 6.794, 14.455], [5.114, 3.92, 17.676], [0.59, 9.093, 17.29], [10.246, 2.288, 16.653], [4.936, 2.76, 19.925], [0.577, 2.947, 13.384], [1.524, 9.58, 13.2], [7.316, 10.181, 15.77]]}, "run_times": ["melt and quench of 2 cells with the learned potential PET-MAD, 64 runs (166 atoms): 2,059 to 6,243 s each on 4 vCPUs (AMD EPYC, Intel Xeon).", "r²SCAN relaxation, 128 runs (166 atoms): 95 to 902 s each on 16 vCPUs (AMD EPYC, Intel Xeon).", "HSE06 single point, 4 runs (166 atoms): 474 to 616 s each on 16 vCPUs (AMD EPYC)."]}